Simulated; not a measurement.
{"formula": "Cs6Au3BrCl2", "space_group": "C2/m", "property": "electric field gradients and quadrupole couplings", "method": {"name": "r²SCAN+rVV10", "program": "dft", "known_error": "These runs use's own PAW data, which differ from the ground state's."}, "notes": ["The gradients are for atoms at rest. Vzz is the tensor's principal value of largest size. A coupling is the size of eQVzz/h, for the isotope's tabulated quadrupole moment Q (Stone, IAEA, INDC(NDS)-0833, 2021). A site's number counts its element's sites in the structure's order.", "Spin–orbit coupling is left out, which can move the gradients at and beside Au. In our tests it moved some heavy elements' by next to nothing, and Bi's in Bi₂Se₃ by over half.", "The remaining notes are on the crystal's structure and ground state.", "In our tests on compounds of Rh, Ir, Pd, Pt or Au with oxygen or a halogen, the gap in r²SCAN+rVV10 was typically 30 to 50% narrower than HSE06's, which may itself be too wide."], "structure": {"cell": {"a": 21.922, "b": 4.981, "c": 10.079, "beta": 104.25}, "sites": [["Cs", "4i", 0.1681, 0, 0.592], ["Cs", "4i", 0.169, 0, 0.0761], ["Cs", "4i", 0.4957, 0, 0.2462], ["Au", "2a", 0, 0, 0], ["Au", "4i", 0.3357, 0, 0.669], ["Br", "2c", 0, 0, 0.5], ["Cl", "4i", 0.332, 0, 0.1657]], "relaxed_in": "r²SCAN+rVV10", "starting_structure": "a calculated one from the Alexandria database"}, "values": {"sites": {"Cs1": {"Vzz_1e21_V_per_m2": -0.34, "asymmetry": 0.65, "isotope": "133Cs", "quadrupole_coupling_size_MHz": 0.028, "highest_NQR_line_MHz": 0.006}, "Cs2": {"Vzz_1e21_V_per_m2": -0.68, "asymmetry": 0.52, "isotope": "133Cs", "quadrupole_coupling_size_MHz": 0.057, "highest_NQR_line_MHz": 0.012}, "Cs3": {"Vzz_1e21_V_per_m2": -0.52, "asymmetry": 0.49, "isotope": "133Cs", "quadrupole_coupling_size_MHz": 0.043, "highest_NQR_line_MHz": 0.009}, "Au1": {"Vzz_1e21_V_per_m2": 1.19, "asymmetry": 0.66, "Vzz_axis": "at 58° to its shortest bond (to Cs)", "isotope": "197Au", "quadrupole_coupling_size_MHz": 15.8, "highest_NQR_line_MHz": 8.43}, "Au2": {"Vzz_1e21_V_per_m2": 0.88, "asymmetry": 0.42, "Vzz_axis": "at 61° to its shortest bond (to Cs)", "isotope": "197Au", "quadrupole_coupling_size_MHz": 11.7, "highest_NQR_line_MHz": 6.0}, "Br": {"Vzz_1e21_V_per_m2": 0.5, "asymmetry": 0.05, "isotope": "79Br", "quadrupole_coupling_size_MHz": 3.71, "highest_NQR_line_MHz": 1.86}, "Cl": {"Vzz_1e21_V_per_m2": 0.118, "asymmetry": 0.37, "isotope": "35Cl", "quadrupole_coupling_size_MHz": 0.234, "highest_NQR_line_MHz": 0.119}}}, "ground_state": {"method": "r²SCAN+rVV10", "program": "dft", "energy_above_hull_meV_per_atom": 78, "magnetic_order": "none"}, "notes_on_the_results": {"notes": ["By Löwdin's projections in the DFT code, Au1's d orbitals hold 9.82 electrons, and dxy + dx²−y² − (dxz + dyz)/2 − dz² is 0.00, with z along the axis of Vzz; Au2's d orbitals hold 9.83 electrons, and dxy + dx²−y² − (dxz + dyz)/2 − dz² is 0.00, with z along the axis of Vzz. These counts move charge from anions to cations, so they compare only between sites with like neighbours, and to about 0.03 electron. A positive imbalance makes Vzz more positive, but uneven p orbitals, which aren't counted, often outweigh it.", "The gradient at Au1 and Au2 is less sure than the known error says. Those of linear gold(I) were 11 to 38% too small, and those of square-planar gold(III) up to 1.9 mm/s off, most of all where the measured one is near zero."]}, "run_times": {"this_property": ["r²SCAN+rVV10 single point with electric field gradients (12 atoms, 80 k-points): 35 s on 4 vCPUs (Intel Xeon).", "r²SCAN+rVV10 single point (12 atoms, 80 k-points): 13 s on 16 vCPUs (AMD EPYC).", "Together these used 5.8 vCPU-minutes."]}}